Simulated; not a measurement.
{"film": "amorphous In–Ga–Zn oxide (In:Ga:Zn = 1:4:1)", "defect": "an oxygen vacancy", "method": "Plane-wave PAW DFT in VASP 6.6.1, with the potentials In_d, Ga_d_GW, Zn, O and H, at 450 eV, in a periodic amorphous cell of about 72 metal atoms, made self-consistent at the one k-point (¼, ¼, ¼). Each run begins with a rough one in PBEsol, which in a charged cell gives a BRMIX warning, as it starts from neutral atoms. Every run is a single point at a structure that r²SCAN relaxed in our DFT code, in a cell that a learned potential had quenched. A defect's structure is a minimum from a search about one site. It needn't be the lowest there, nor its charge the stable one. The cell has one defect for about 100 O, and a uniform background cancels any charge. Its O are matched to the perfect film's by the least movement, which also names any vacant site, and a distance from the defect is from the nearest of that site and its H. r²SCAN and LAK are meta-GGAs, and HSE06 is a screened hybrid. A shift is a core electron's binding energy, as XPS sees it, less its element's mean in the perfect cell. An initial-state shift has no hole, and is that of the depth of r²SCAN's 1s level, for the metals too. A shift with the hole comes from the cost in total energy of taking an electron from one atom's O 1s, In 3d, Ga 2p or Zn 2p shell and out of the cell, while the valence electrons relax, without spin, and the atoms and the other core electrons are held. That cost less the 1s level's depth is set against its mean over eight O, or two atoms of that metal, drawn at random from the perfect cell, and the difference is added to the initial-state shift. A defect's cell is aligned with the perfect one on the levels of the half of the atoms that lie furthest from the defect. The atoms described are any hydroxyl's O, the nearest metal to any H on metal and, where electrons are trapped, the nearby metal or pair of metals whose spheres gain most s electrons in r²SCAN. Beside an H, those must also match the metals that hold the electrons in our DFT code. If that leaves no O or no metal, the most changed one is added, which is that within 4 Å whose 1s level the defect moves most, up or down. In, Ga and Zn count as bonded to O within 2.65, 2.35 and 2.5 Å, and to H within 2.45, 2.2 and 2.25, and H to O within 1.3.", "film's_making": "The film is modelled by 8 cubic, periodic and stoichiometric cells of 174 atoms, with no surface and no hydrogen of their own. A learned potential cooled each from a melt, at 10 K/ps from 1,900 to 700 K, at no pressure. r²SCAN relaxed the cells to zero pressure, though a cube keeps a shear stress of about 1 GPa, and aged them: it put a vacancy (neutral, and +2) or a proton at each O, or a hydride beside each metal atom, relaxed, undid that and relaxed again, and kept any form that was over 0.04 eV lower with no O–O or metal–metal bond. A wider search can still find lower ones. A sputtered or ALD film isn't made so, and its structure may differ.", "known_errors": "An initial-state shift can have the wrong sign beside a defect: in our first 450 or so defects, r²SCAN's hole added 0.4 to 1.0 eV at a hydroxyl, and took 0.3 to 1.0 eV from a metal with trapped electrons, 0.2 ± 0.1 from a hydride's metal and 0.1 ± 0.2 from an O beside a vacancy. Beside a charged defect that was alone, with no free carriers, the shifts would be roughly 0.2 eV higher for each positive charge and lower for each negative one, which can be 100% of them, and that isn't added. The few drawn atoms leave the zero of the shifts with a hole unsure by about 0.04 eV, or 8% of a shift of 0.5 eV. In five defects' cells, a cutoff of 600 eV or four k-points moved r²SCAN's shifts by at most 0.01 eV, or 2% of their mean size. Between gases, such shifts were within about 5% of those of PySCF with all electrons, though each metal had only two or three gases. No larger cell was tried, and no second code has repeated a film.", "lab_check": "Against hydroxyls' measured O 1s shifts in eight crystalline hydroxides and oxyhydroxides, r²SCAN's were 14% (0.16 eV) off on average, mostly too small, which passes our bar of 25%. LAK's and HSE06's were 12% off. In amorphous InGaZnO₄, ZnGa₂O₄ and ZnAl₂O₄, seven separations of O 1s from a metal's line, less the same in that metal's own oxide, were 92% (0.23 eV) off in r²SCAN, which misses that bar, though the sources themselves scatter by 0.1 to 0.3 eV. The shifts of metal–metal bonds in GaSe and InSe had the right sign and were 33% too small, but are too few for a test. No shift at a vacancy or a hydride was checked.", "series": "XPS shifts: oxygen vacancies in amorphous In–Ga–Zn oxide (In:Ga:Zn = 1:4:1)", "cell": {"name": "cell 6, site 131", "atoms_with_no_defect": "In12 Ga48 Zn12 O102", "side_Å": 13.08, "film's_density_g/cm³": 5.53}, "charge": "0", "metals_about_the_vacant_site_in_the_perfect_film": "Ga3", "atoms_within_4_Å_of_the_defect_or_described_below,_by_their_numbers_in_this_cell,_xyz_in_Å": "the vacant site: 0.00 0.00 0.00; O 92: 1.39 -1.05 0.49; O 143: -1.09 0.60 -1.67; Ga 52: 2.07 0.21 -0.74; Ga 44: -2.09 -0.57 -0.62; Ga 53: 0.54 -0.70 2.09; O 119: -1.10 -2.26 -0.23; O 84: 0.21 1.15 2.33; Zn 65: -0.01 2.22 -1.63; O 154: -2.70 0.71 0.70; O 80: 2.46 1.53 0.53; O 132: 1.63 1.24 -2.19; Ga 51: 1.16 2.46 1.40; O 124: -0.08 3.06 0.14; O 102: -1.08 -1.39 2.54; In 6: -1.81 1.69 2.25; Ga 41: 0.37 -3.46 -0.28; Zn 67: -1.19 0.00 -3.45; O 167: -0.89 -2.03 -3.08; O 113: 3.49 -0.88 -1.27; O 97: 1.73 -0.96 3.48", "about_this_form": ["The perfect film here is a lower form of the cell, to which the search for this defect led, though the drawn atoms are the first form's.", "The film doesn't go back once this defect is undone, so its changes include a lasting rearrangement."], "atoms": [{"line": "O 1s of atom 119", "is": "the most changed O within 4 Å", "neighbours_(and_how_many_O_each_metal_has)": "Ga at 1.90 Å (4 O), Zn at 1.99 Å (5 O), Ga at 2.00 Å (3 O)", "from_the_defect_Å": 2.53, "in_the_perfect_film": "Ga at 1.84 Å (4 O), Ga at 1.84 Å (4 O), Zn at 1.96 Å (5 O)", "moved_from_there_Å": 2.08, "initial-state_shift_in_r²SCAN_eV": -0.21, "of_which_the_change_from_the_perfect_film_eV": -0.4, "shift_with_the_hole_eV": {"r²SCAN": -0.63, "LAK": -0.64, "HSE06": -0.66}}, {"line": "Ga 2p of atom 44", "is": "a metal with a share of the trapped electrons", "neighbours": "O at 1.86, 1.94 and 2.00 Å; nearest metal Ga at 2.49 Å", "from_the_defect_Å": 2.25, "in_the_perfect_film": "O at 1.82, 1.84, 1.85 and 1.86 Å; nearest metal Zn at 2.99 Å", "moved_from_there_Å": 0.87, "s_electrons_gained_in_r²SCAN": 0.08, "initial-state_shift_in_r²SCAN_eV": 0.1, "of_which_the_change_from_the_perfect_film_eV": 0.32, "shift_with_the_hole_eV": {"r²SCAN": -0.38, "LAK": -0.37, "HSE06": -0.4}}], "other_atoms_within_4_Å": {"columns": "the atom (and its neighbours), its distance from the defect in Å, its initial-state shift in r²SCAN, and the change in that from the perfect film, in eV", "rows": ["O 92 (InGa2) 1.81 0.26 0.36", "O 143 (GaZn2) 2.08 -0.32 0.08", "Ga 52 (4 O) 2.21 0.35 -0.02", "Ga 53 (4 O, was 5 O) 2.27 0.00 0.04", "O 84 (InGa2, was In2Ga2) 2.61 0.50 0.05", "Zn 65 (4 O) 2.76 0.01 0.23", "O 154 (InGa2) 2.88 0.10 -0.25", "O 80 (Ga3) 2.94 0.11 -0.02", "O 132 (Ga2Zn) 3.00 0.25 0.04", "Ga 51 (4 O) 3.06 0.16 -0.19", "O 124 (Ga2Zn) 3.07 0.19 -0.11", "O 102 (Ga2Zn) 3.09 -0.19 0.03", "In 6 (4 O) 3.34 0.17 -0.24", "Ga 41 (4 O) 3.49 0.32 0.10", "Zn 67 (4 O) 3.65 -0.03 0.07", "O 167 (InGaZn2) 3.80 -0.17 -0.31", "O 113 (InGa2Zn) 3.81 0.18 -0.13", "O 97 (In2Ga) 4.00 -0.01 0.14"]}, "initial-state_shifts_in_r²SCAN_of_the_cell's_101_O": {"mean_change_from_the_perfect_film_of_the_12_within_4_Å_eV": -0.04, "greatest_eV": {"here": 0.81, "at_the_same_sites_in_the_perfect_film": 0.87}, "number_over_+0.8_eV": {"here": 1, "at_the_same_sites_in_the_perfect_film": 2}}, "mean_seconds_for_one_hole_on_16_vCPUs,_with_the_last_two_starting_from_r²SCAN's_orbitals": {"the start in PBEsol": 298, "r²SCAN": 481, "LAK": 478, "HSE06": 3077}, "run_times": ["r²SCAN ground state, with core levels and field gradients, in VASP, 2 runs (173 to 174 atoms): 582 to 970 s each on 16 vCPUs (AMD EPYC, Intel Xeon).", "single points with a core hole in r²SCAN, then LAK, then HSE06, in VASP, 2 runs (173 atoms): 4,031 to 4,642 s each on 16 vCPUs (AMD EPYC).", "LAK ground state, with core levels and field gradients, in VASP (173 atoms): 1,051 s on 16 vCPUs (Intel Xeon).", "HSE06 ground state, with core levels and field gradients, in VASP (173 atoms): 3,704 s on 16 vCPUs (AMD EPYC)."]}